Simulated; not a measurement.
{"formula": "La2MgPd5", "space_group": "I4mm", "property": "Bader charges", "method": {"name": "r²SCAN, with Bader's analysis of the density", "program": "our DFT code", "known_error": "In our tests on over 100 crystals, our DFT code's and VASP's mean charges of an element differed by 0.01 e in the median, and by about 0.3 e at most, in perchlorates, where our DFT code's match a calculation with all the electrons."}, "notes": ["Sites are numbered by element in the order of the structure's list, and are given only where an element's atoms differ by 0.05 e or more.", "A Bader charge is not an oxidation state: in a salt it's usually smaller, and in an alloy it also counts how the atoms share the space.", "Our own script averages the atoms' charges, and gives any maximum of the density on a bond between two like atoms of a non-metal or metalloid to those atoms.", "Electrons between the atoms, as in an electride, count as an atom's unless the density has a maximum there."], "values": {"mean_charges_e": {"La": 1.5, "Mg": 1.48, "Pd": -0.9}, "charges_of_unlike_sites_e": {"Pd1": -0.65, "Pd2": -0.96}, "mean_basin_volumes_Å3": {"La": 20.4, "Mg": 7.3, "Pd": 23.0}}, "structure": {"cell": {"a": 6.381, "c": 8.011}, "sites": [["La", "4b", 0, 0.5, 0], ["Mg", "2a", 0, 0, 0.1787], ["Pd", "2a", 0, 0, 0.506], ["Pd", "8c", 0.2181, 0.2181, 0.7609]], "relaxed_in": "r²SCAN", "starting_structure": "a calculated one from the Alexandria database"}, "ground_state": {"method": "r²SCAN", "program": "our DFT code", "energy_above_hull_meV_per_atom": 106, "magnetic_order": "none"}, "run_times": {"this_property": ["Our DFT code, r²SCAN single point with Bader charges (8 atoms, 8×8×8 k-mesh): 21 s on 4 vCPUs (AMD EPYC)."]}}